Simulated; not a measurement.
{"formula": "RbLiMgSe2", "space_group": "C2/m", "property": "spin–orbit splittings at the band edges", "method": {"name": "r²SCAN with spin–orbit coupling", "program": "dft", "known_error": "In our tests on 11 semiconductors with no atom heavier than tellurium, r²SCAN's split-off energies were typically 5% under the measured ones (in Carrier and Wei, arXiv:cond-mat/0403409), while its gaps are usually too narrow, and its spin splittings have had only one test against measurement (Sakano et al., arXiv:1205.3005)."}, "notes": ["The bands, and so the gap, were made self-consistent with spin–orbit coupling, with no atom moved.", "The crystal has an inversion, which with time reversal keeps every level twofold, so no band's spins are split.", "The remaining notes are on the crystal's structure and ground state.", "The gap in r²SCAN+rVV10 is typically 20 to 30% too narrow, by our tests."], "structure": {"cell": {"a": 13.781, "b": 4.266, "c": 10.529, "beta": 121.96}, "sites": [["Rb", "4i", 0.1651, 0, 0.1328], ["Li", "4i", 0.3465, 0, 0.564], ["Mg", "4i", 0.0347, 0, 0.6773], ["Se", "4i", 0.1651, 0, 0.5728], ["Se", "4i", 0.4574, 0, 0.1798]], "relaxed_in": "r²SCAN+rVV10", "starting_structure": "a calculated one from the Alexandria database"}, "values": {"r²SCAN_gap_without_the_coupling_eV": 3.23, "r²SCAN_gap_with_the_coupling_eV": 3.14, "valence_top_at": "Γ", "conduction_bottom_at": "Γ", "valence_spin_splitting_meV": 0, "valence_spin_splitting_coefficient_α_eV_Å": 0, "conduction_spin_splitting_meV": 0, "conduction_spin_splitting_coefficient_α_eV_Å": 0}, "ground_state": {"method": "r²SCAN+rVV10", "program": "dft", "energy_above_hull_meV_per_atom": 13, "magnetic_order": "none"}, "notes_on_the_results": {"notes": ["Without the coupling, neither edge is a threefold level that lies clear of the other bands, so no split-off energy is given.", "The remaining notes are on the crystal's structure and ground state.", "The crystal lies 13 meV per atom above another structure of this formula, one from OQMD in space group I-4m2."]}, "run_times": {"this_property": ["r²SCAN single point, 2 runs (10 atoms): 9 s (36 k-points) and 23 s (144 k-points) on 4 vCPUs (Intel Xeon).", "r²SCAN single point with band energies (10 atoms, 36 k-points, bands at 87 k-points): 11 s on 16 vCPUs (Intel Xeon).", "r²SCAN single point with band energies, 2 runs (10 atoms, 36 k-points): 11 s (bands at 11 k-points) and 14 s (bands at 16 k-points) on 4 vCPUs (Intel Xeon).", "r²SCAN+SOC single point with band energies (10 atoms, 36 k-points, with a search for the band edges over many further k-points): 6 s on 16 vCPUs (AMD EPYC).", "Together these used 8.3 vCPU-minutes."]}}